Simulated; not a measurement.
{"formula": "RbZnFe2Br8", "space_group": "C2/m", "property": "relaxed structure and formation energy", "method": {"name": "r²SCAN+U+rVV10 (U = 2.5 eV on Fe)", "program": "dft", "known_error": "On oxides and halides with a U in our tests, it missed measured formation enthalpies by 0.03 eV per atom and volumes by 2% on average. Its competing phases and elements may have used any of our builds. Put on one zero, their energies agreed within 0.13 meV per atom in nine of ten, but about one magnetic run in fifty ended in another state."}, "notes": ["A learned potential took the relaxation's first steps, and DFT finished it. No distortion of lower symmetry was looked for, except any that an order of spins or orbitals brings, so the crystal may be unstable against one.", "The hull is built from a list of measured and predicted phases of these elements, in the same method. Most of those were relaxed by a learned potential and then loosely by DFT, which in a few left the potential's cell as it was.", "The energies of the metals with a U, and of O₂, F₂ and Cl₂, each have a shift that is fitted to measured formation enthalpies.", "The states at the Fermi level are averaged over about 0.1 eV.", "A label such as Br1 counts that element's sites, in the structure's order.", "The formation energy is relative to bcc Rb, hcp Zn, Fe's fitted energy and solid Br₂.", "Our list of phases has no other structure of this formula, so none was compared.", "r²SCAN+U+rVV10 can choose the wrong magnetic order, or give one to a crystal that really has none."], "caution": "Some of these results are doubtful; see the notes after them.", "structure": {"cell": {"a": 10.742, "b": 7.392, "c": 9.538, "beta": 99.85}, "sites": [["Rb", "2a", 0, 0, 0], ["Zn", "2c", 0, 0, 0.5], ["Fe", "4i", 0.3911, 0, 0.7128], ["Br", "4i", 0.2389, 0, 0.4952], ["Br", "4i", 0.3178, 0, 0.9325], ["Br", "8j", 0.0336, 0.2457, 0.7023]], "relaxed_in": "r²SCAN+U+rVV10 (U = 2.5 eV on Fe)", "before_relaxation": {"source": "a calculated one from the Alexandria database", "space_group": "C2/m", "cell": {"a": 11.008, "b": 7.561, "c": 9.992, "beta": 97.06}, "sites": [["Rb", "2a", 0, 0, 0], ["Zn", "2c", 0, 0, 0.5], ["Fe", "4i", 0.3814, 0, 0.7062], ["Br", "4i", 0.237, 0, 0.5067], ["Br", "4i", 0.3115, 0, 0.9195], ["Br", "8j", 0.0158, 0.2467, 0.697]]}}, "values": {"formation_energy_eV_per_atom": -0.927, "energy_above_hull_meV_per_atom": 109, "band_gap_eV": 0.0, "states_at_fermi_level_per_eV_per_atom": 0.47, "unenhanced_sommerfeld_coefficient_mJ_per_K2_per_mol_of_atoms": 1.1, "density_g_per_cm3": 4.01, "volume_Å3_per_atom": 31.09, "magnetic_order": "ferromagnetic", "kind_of_order_is_decided_in_this_method": false, "net_moment_μB_per_formula_unit": 9.0, "dimensions_of_bonding": 3, "is_polar": false, "nearest_neighbours_Å": {"Fe–Br": 2.36, "Zn–Br": 2.57, "Rb–Br": 3.44}, "neighbours": {"Rb": "10 Br (4 at 3.44, 2 at 3.58 and 4 at 4.18 Å) [2 more Br at 4.97 Å]", "Zn": "6 Br (2 at 2.57 and 4 at 2.63 Å) [ZnBr₆ octahedron]", "Fe": "4 Br (1 at 2.36, 1 at 2.41 and 2 at 2.44 Å) [FeBr₄ tetrahedron, angles 101 to 119°]", "Br1": "1 Fe at 2.41 Å and 1 Zn at 2.57 Å (Fe–Br–Zn 121°)", "Br2": "1 Fe at 2.36 Å and 3 Rb (1 at 3.58 and 2 at 4.18 Å)", "Br3": "1 Fe at 2.44 Å, 1 Zn at 2.63 Å (Fe–Br–Zn 124°) and 1 Rb at 3.44 Å"}, "lowest_mixture_of_other_formulas": [{"formula": "Rb3Fe2Br9", "space_group": "P6_3/mmc", "share_of_atoms": 0.389, "formation_energy_eV_per_atom": -1.287, "structure_is_by_analogy": true}, {"formula": "FeBr2", "space_group": "P-3m1", "share_of_atoms": 0.25, "formation_energy_eV_per_atom": -0.838, "structure_is_from": "the Materials Project"}, {"formula": "ZnBr2", "space_group": "I4_1/acd", "share_of_atoms": 0.25, "formation_energy_eV_per_atom": -1.011, "structure_is_from": "the Materials Project"}, {"formula": "FeBr3", "space_group": "R-3", "share_of_atoms": 0.111, "formation_energy_eV_per_atom": -0.658, "structure_is_from": "the Materials Project"}], "energy_above_that_mixture_meV_per_atom": 109}, "notes_on_the_results": {"notes": ["Through its 6 Br, Zn shares corners with 6 Fe. Through its 4 Br, Fe shares corners with 3 Zn. That count leaves out Rb.", "The magnetic order is undecided, since the lowest states are too close to rank with confidence.", "Occupations of the d shells' natural orbitals, out of 1 for each spin, with U = 2.5 eV on Fe: Fe, majority 1.00 × 5 and minority 0.66, 0.16, 0.15, 0.12, 0.07.", "The electrons with a U may settle in several states, and this is the lowest that a search found in this cell.", "Its Fermi level lies about 0.2 eV above a gap of about 0.5 eV, with 1 electron between them for every 12 atoms, and about 0.2 eV below a gap of about 1.3 eV, with 1 hole between them for every 12 atoms.", "The crystal comes out as a metal with its U, which suits insulators: a U favours moments, and an order of charges or orbitals that would open a gap can be missed."]}, "run_times": {"relaxation_and_ground_state": ["The learned potential PET-OMat, first guess at the structure, which DFT may not use (12 atoms): 12 s on 4 vCPUs (AMD EPYC).", "r²SCAN+U+rVV10 single point, 6 runs (12 atoms): from 18 s (18 k-points, spin-polarised, light settings) to 45 s (30 k-points, spin-polarised) on 4 vCPUs (Intel Xeon), summing to 3.0 min.", "r²SCAN+U+rVV10 single point, 18 runs (spin-polarised): from 9 s (12 atoms, 75 k-points, light settings) to 64 s (24 atoms, 128 k-points) on 16 vCPUs (Intel Xeon), summing to 8.2 min.", "r²SCAN+U+rVV10 search for the lowest filling of the orbitals, 2 runs (12 atoms, 9 k-points, spin-polarised, light settings): 35 s to 5.3 min each on 4 vCPUs (Intel Xeon).", "r²SCAN+U+rVV10 relaxation, 2 runs (12 atoms, spin-polarised): 21 s (108 k-points, 2 steps) and 49 s (100 k-points, 7 steps) on 16 vCPUs (Intel Xeon).", "r²SCAN+U+rVV10 single point (48 atoms, 24 k-points, spin-polarised, light settings): 2.9 min on 16 vCPUs (Intel Xeon).", "r²SCAN+U+rVV10 single point with band energies, 2 runs (12 atoms, 256 k-points, spin-polarised): 17 s (bands at 21 k-points) and 51 s (bands at 182 k-points) on 16 vCPUs.", "Together these used 4.2 vCPU-hours."]}}